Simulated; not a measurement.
{"formula": "Y2V2O7", "space_group": "P-1", "property": "electronic permittivity and Born charges", "method": {"name": "HSE06 perturbation theory, with the ions held, on the structure from r²SCAN+U (U = 1 eV on V), in its magnetic order and averaged over that order's domains", "program": "dft", "known_error": "In our tests of HSE06 on 15 magnetic insulators, beside four in which it gave no value or didn't finish, the electronic permittivity was typically 6% from the measured one, and no crystal's mean error was much over 10%, except in two compounds of Eu, whose values were 20 and 51% too high."}, "notes": ["The indices and the reflectance, at normal incidence, hold well below the gap and above the vibrations, and the polarisability is by Clausius and Mossotti's relation. A single permittivity is a mean over directions, and the single index and the reflectance follow from the mean electronic permittivity. The principal indices are listed lowest first, and the birefringence is their spread.", "Tensors have x along a and y in the plane of a and b, and a Born tensor is that of the atom at its site's listed position, with a row for each direction of the field. An element's sites are numbered in the structure's order.", "The structure's stability wasn't tested in HSE06.", "The remaining notes are on the crystal's structure and ground state.", "In our tests on oxides, the gap in r²SCAN with a U missed measured ones by 0.5 eV on average, and was about as often too wide as too narrow.", "r²SCAN+U can choose the wrong magnetic order, or give one to a crystal that really has none.", "With a U, an order of the d orbitals can distort a crystal far more than it really does."], "caution": "Some of these results are doubtful; see the notes after them.", "values": {"electronic_permittivity": 4.41, "refractive_index": 2.1, "principal_refractive_indices": [1.908, 1.924, 2.429], "birefringence": 0.521, "reflectance_below_the_gap": 0.126, "electronic_polarisability_Å3_per_formula_unit": 20.3, "electronic_permittivity_tensor": [[4.34, -0.39, -0.95], [-0.39, 3.87, 0.51], [-0.95, 0.51, 5.03]], "born_charges_e": [{"site": "Y1", "mean": 4.0, "tensor": [[4.2, 0.13, -0.07], [-0.33, 3.9, 0.1], [-0.36, 0.1, 3.9]]}, {"site": "Y2", "mean": 4.22, "tensor": [[4.06, -0.01, -0.26], [0.23, 4.06, 0.31], [0.32, -0.09, 4.54]]}, {"site": "V1", "mean": 2.84, "tensor": [[3.12, 0.17, 0.83], [0.06, 3.21, -0.38], [0.5, -0.35, 2.19]]}, {"site": "V2", "mean": 3.93, "tensor": [[3.57, 0.15, -0.01], [0.11, 4.16, 0.02], [0.46, -0.36, 4.05]]}, {"site": "O1", "mean": -2.61, "tensor": [[-2.45, 1.04, -0.32], [0.53, -3.23, 0.62], [0.39, -0.6, -2.14]]}, {"site": "O2", "mean": -2.33, "tensor": [[-2.74, -1.76, 0.2], [-0.61, -2.58, -0.44], [1.15, 0.48, -1.66]]}, {"site": "O3", "mean": -2.46, "tensor": [[-3.23, -1.94, 0.87], [-0.97, -2.42, -0.19], [1.52, 0.9, -1.73]]}, {"site": "O4", "mean": -2.29, "tensor": [[-1.75, 1.31, -0.64], [0.57, -4.03, 0.85], [-0.13, -0.32, -1.1]]}, {"site": "O5", "mean": -2.36, "tensor": [[-1.72, 0.27, -0.27], [-0.01, -0.98, -0.58], [-2.11, 0.02, -4.38]]}, {"site": "O6", "mean": -2.44, "tensor": [[-2.54, 0.62, -0.05], [0.35, -1.28, -0.28], [-1.44, 0.2, -3.51]]}, {"site": "O7", "mean": -0.49, "tensor": [[-0.52, 0.02, -0.29], [0.08, -0.8, -0.04], [-0.3, 0.04, -0.15]]}]}, "structure": {"cell": {"a": 5.787, "b": 7.261, "c": 8.158, "alpha": 82.98, "beta": 81.17, "gamma": 71.27}, "sites": [["Y", "2i", 0.1805, 0.3525, 0.3456], ["Y", "2i", 0.2016, 0.8407, 0.8437], ["V", "2i", 0.2325, 0.8354, 0.4417], ["V", "2i", 0.2865, 0.3072, 0.8994], ["O", "2i", 0.0521, 0.0851, 0.3514], ["O", "2i", 0.0947, 0.6436, 0.4252], ["O", "2i", 0.1118, 0.1436, 0.9347], ["O", "2i", 0.1259, 0.5468, 0.835], ["O", "2i", 0.4163, 0.3035, 0.08], ["O", "2i", 0.4439, 0.7974, 0.6032], ["O", "2i", 0.483, 0.7788, 0.2488]], "relaxed_in": "r²SCAN+U (U = 1 eV on V)", "starting_structure": "a calculated one from the Materials Project"}, "ground_state": {"method": "r²SCAN+U", "program": "dft", "energy_above_hull_meV_per_atom": 79, "magnetic_order": "ferromagnetic", "kind_of_order_is_decided_in_this_method": false}, "notes_on_the_results": {"notes": ["Where the gap without exact exchange is narrow or closed, as it is here, HSE06's electronic permittivity can be far off.", "The remaining notes are on the crystal's structure and ground state.", "The crystal's relaxation began in space group C2/m with 11 atoms in the primitive cell, and didn't keep that symmetry.", "Another structure of this formula, one from the Materials Project in space group Fd-3m, lies 39 meV per atom below the crystal.", "The magnetic order is undecided, since an order that lay near or below parallel spins in rougher runs has no final run on this structure."]}, "run_times": {"this_property": ["HSE06 single point (22 atoms, 30 k-points, spin-polarised): 26 min on 16 vCPUs (Intel Xeon).", "HSE06 DFPT permittivity and Born charges with their ground state (22 atoms, 30 k-points, further k-points of its own for the field's response, spin-polarised): 28 min on 32 vCPUs (Intel Xeon).", "Together these used 22 vCPU-hours."]}}